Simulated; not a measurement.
{"formula": "Mg3WO6", "space_group": "Pa-3", "property": "band gap", "method": {"name": "HSE06, without phonons or spin–orbit coupling, but for the values that name the coupling", "program": "dft"}, "notes": ["HSE06's band edges were sought on its k-mesh, at points where the ground state's bands lie at or near their edges, and where its own levels pointed to a narrower gap. So a place that symmetry doesn't fix is usually taken from those bands, and is only rough.", "The change that spin–orbit coupling makes to the gap is from HSE06 made self-consistent with it.", "HSE06's band edges weren't searched for again with the coupling, so its gap with that may really be narrower.", "Coordinates of k are in the reciprocal axes of the conventional cell."], "caution": "The crystal's structure or ground state is in some doubt; see the notes after the results.", "structure": {"cell": {"a": 9.819}, "sites": [["Mg", "24d", 0.0939, 0.2477, 0.3692], ["W", "8c", 0.379, 0.379, 0.379], ["O", "24d", 0.0435, 0.192, 0.5633], ["O", "24d", 0.0912, 0.7086, 0.6948]], "relaxed_in": "r²SCAN", "starting_structure": "a calculated one from the Materials Project"}, "values": {"band_gap_eV": 5.19, "gap_type": "direct", "valence_top_at": "near k = (0.37, 0, 0)", "conduction_bottom_at": "near k = (0.37, 0, 0)", "least_direct_gap_eV": 5.19, "band_gap_with_spin_orbit_eV": 5.06, "gap_type_with_spin_orbit": "indirect, but nearly direct", "least_direct_gap_with_spin_orbit_eV": 5.09}, "ground_state": {"method": "r²SCAN", "program": "dft", "energy_above_hull_meV_per_atom": 73, "band_gap_eV": 4.07, "band_gap_with_spin_orbit_eV": 3.93, "magnetic_order": "none"}, "notes_on_the_results": {"notes": ["The remaining notes are on the crystal's structure and ground state.", "Another structure of this formula, one from Alexandria in space group R-3, lies 40 meV per atom below the crystal.", "The ground state's band edges weren't searched for again with spin–orbit coupling, so its gap with that may be too wide."], "on_the_method": {"known_error": "In our tests on 35 oxides of early transition metals to which it gave over 4 eV, HSE06's gap was always wider than the measured one, mostly an edge of absorption, by 1.0 eV on average."}}, "run_times": {"this_property": ["HSE06 single point with band energies, 2 runs (80 atoms, bands at 2 k-points): 44 s (4 k-points) and 61 s (2×2×2 k-mesh) on 32 vCPUs (Intel Xeon).", "HSE06+SOC single point with band energies (80 atoms, 4 k-points, bands at 2 k-points): 5.9 min on 32 vCPUs (Intel Xeon).", "Together these used 4.1 vCPU-hours."]}}